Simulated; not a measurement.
{"formula": "RbYbF3", "space_group": "Pm-3m", "property": "plasma frequency and Fermi velocity", "method": {"name": "r²SCAN", "program": "The DFT code and BoltzTraP2 26.3.1", "known_error": "In our tests on 28 metals, its plasma frequencies missed the measured ones by 13% in the median and were mostly too high, most of all in the magnets Fe and FeSn, at 1.7 and 2.6 times the measured."}, "notes": ["BoltzTraP2 interpolated the bands from 1300 irreducible k-points. The sums over the Fermi surface are at 300 K, without spin–orbit coupling. The plasma frequency is Drude's, unscreened. All electrons are taken to have one mean free path λ, which isn't calculated. Correlations that make electrons heavier are left out.", "These are the figures of the magnetic order that is given, and can change much with that order.", "The remaining notes are on the crystal's structure and ground state.", "r²SCAN binds trivalent Yb too weakly, by about 0.6 eV for each Yb atom beyond its usual error, and divalent YbCl₂ by 0.4, in our tests against measurement.", "r²SCAN can give a metal moments that are too large, or that the real one lacks, and can choose the wrong order."], "caution": "Some of these results are doubtful; see the notes after them.", "structure": {"cell": {"a": 4.542}, "sites": [["Rb", "1a", 0, 0, 0], ["Yb", "1b", 0.5, 0.5, 0.5], ["F", "3c", 0, 0.5, 0.5]], "relaxed_in": "r²SCAN", "starting_structure": "a calculated one from the Materials Project"}, "values": {"plasma_frequency_eV": 1.47, "rms_fermi_velocity_1e5_m_per_s": 1.45, "resistivity_times_mean_free_path_1e-16_ohm_m2": 83.9, "spin_polarisation_of_current_percent": 13}, "ground_state": {"method": "r²SCAN", "program": "dft", "energy_above_hull_meV_per_atom": 20, "magnetic_order": "ferromagnetic", "kind_of_order_is_decided_in_this_method": false}, "notes_on_the_results": {"notes": ["The mean plasma frequency is 1.10 eV for the majority spin and 0.97 eV for the minority spin, which add in squares. In these sums the two spins have 0.03 and 0.72 states per eV and atom, with root-mean-square velocities of 5.90 and 0.97 × 10⁵ m/s. With one relaxation time, the current's spin polarisation is 13%, in favour of the majority spin.", "r²SCAN puts ytterbium's filled 4f states too high, so the real crystal may be a semiconductor, with no Fermi surface.", "The remaining notes are on the crystal's structure and ground state.", "Another structure of this formula, one built by analogy in space group Pnma, lies 5 meV per atom below the crystal.", "The magnetic order is undecided, since no order with opposed spins was tried.", "r²SCAN puts ytterbium's filled 4f states too high, which often closes a gap, and then makes its magnetic order unreliable. In that functional the crystal's electrons nearly fill whole bands, so the real one may well be a semiconductor.", "Spin–orbit coupling takes the ground state's density of states at the Fermi level from 0.66 to 0.00 per eV per atom. So large a change may come from a sharp peak, and is then unreliable.", "Its moment on Yb probably comes from its 4f states lying too high, since divalent Yb has none."]}, "run_times": {"this_property": ["r²SCAN single point with band energies, 2 runs (5 atoms, 11×11×11 k-mesh, spin-polarised): 31 s (bands at 44 k-points) and 39 s (bands at 91 k-points) on 4 vCPUs (AMD EPYC).", "r²SCAN single point with band energies, 7 runs (5 atoms, 11×11×11 k-mesh, spin-polarised): from 11 s (bands at 320 k-points) to 39 s (bands at 506 k-points) on 16 vCPUs, summing to 2.3 min.", "BoltzTraP2, band interpolation and Boltzmann transport, 5 runs (5 atoms, 16 bands): from 23 s (91 irreducible k-points) to 49 s (1,300 irreducible k-points) on 4 vCPUs (AMD EPYC), summing to 2.5 min.", "Together these used 52 vCPU-minutes."]}}